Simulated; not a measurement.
{"formula": "NaBaIF2", "space_group": "P4mm", "property": "spin–orbit splittings at the band edges", "method": {"name": "r²SCAN with spin–orbit coupling", "program": "dft", "known_error": "In our tests on 11 semiconductors with no atom heavier than tellurium, r²SCAN's split-off energies were typically 5% under the measured ones (in Carrier and Wei, arXiv:cond-mat/0403409), while its gaps are usually too narrow, and its spin splittings have had only one test against measurement (Sakano et al., arXiv:1205.3005)."}, "notes": ["The bands, and so the gap, were made self-consistent with spin–orbit coupling, with no atom moved.", "Coordinates of k are in the reciprocal axes of the conventional cell.", "The remaining notes are on the crystal's structure and ground state.", "The gap of a halide in r²SCAN+rVV10 is typically 25 to 35% too narrow, by our tests.", "With spin–orbit coupling a gap in r²SCAN+rVV10 is usually too narrow, so it needn't be nearer the real one than the gap without."], "structure": {"cell": {"a": 4.415, "c": 6.934}, "sites": [["Na", "1a", 0, 0, 0], ["Ba", "1b", 0.5, 0.5, 0.2897], ["I", "1a", 0, 0, 0.5547], ["F", "2c", 0.5, 0, 0.1023]], "relaxed_in": "r²SCAN+rVV10", "starting_structure": "a calculated one from the Alexandria database"}, "values": {"r²SCAN_gap_without_the_coupling_eV": 5.05, "r²SCAN_gap_with_the_coupling_eV": 4.73, "valence_top_at": "near k = (0, 0, 0.42)", "conduction_bottom_at": "Γ", "valence_spin_splitting_meV": 0, "valence_spin_splitting_coefficient_α_eV_Å": "under 0.05", "conduction_spin_splitting_meV": 0, "conduction_spin_splitting_coefficient_α_eV_Å": 0.08}, "ground_state": {"method": "r²SCAN+rVV10", "program": "dft", "energy_above_hull_meV_per_atom": 69, "magnetic_order": "none"}, "notes_on_the_results": {"notes": ["Without the coupling, the valence edge at Z has three levels within 1.09 eV. With it, the second pair of levels there lies 506 meV lower than the first, and the third 1.62 eV lower. The closest fit to one threefold level has a split-off energy of 941 meV. That doesn't count as a value, since levels so far apart may be unrelated, and fit by chance.", "Without the coupling, the conduction edge isn't a threefold level that lies clear of the other bands, so it gets no split-off energy.", "Spins at the valence edge: the band's two branches lie within 1 meV of each other. Near Z they have no splitting that is linear in k, or one with a coefficient under 0.05 eV Å.", "Spins at the conduction edge: the band's two branches lie within 1 meV of each other. Near Γ they part by 2αk, with a linear coefficient α of 0.08 eV Å across [0 0 1] and next to nothing along it. The spins circle round the point at right angles to k, in Rashba's pattern. Their component along any one axis makes up at most 50% of their squared length, with each direction of k weighted by its splitting squared. Rashba's pattern makes up 100% of the spins' squared length, with the same weights."]}, "run_times": {"this_property": ["r²SCAN single point, 2 runs (5 atoms): 8 s (64 k-points) and 10 s (294 k-points) on 4 vCPUs (Intel Xeon).", "r²SCAN single point with band energies, 2 runs (5 atoms, 64 k-points): 8 s (bands at 12 k-points) and 22 s (bands at 64 k-points) on 4 vCPUs (Intel Xeon).", "r²SCAN+SOC single point with band energies (5 atoms, 64 k-points, with a search for the band edges over many further k-points): 27 s on 16 vCPUs (Intel Xeon).", "Together these used 10 vCPU-minutes."]}}